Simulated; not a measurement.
{"formula": "C14H14N4O4", "space_group": "P-1", "property": "band gap under pressure", "method": {"name": "r²SCAN+rVV10, from cells of slightly less and more volume with the shape and atoms relaxed, at 0 K", "program": "dft", "known_error": "In our tests of r²SCAN on nine mostly stiff crystals without moments, the gap's dE/d ln V was on average 1.0 eV from the measured one and its dE/dP 7 meV per GPa, though a soft crystal's error per GPa can be many times that."}, "notes": ["Its molecules, chains or layers are only weakly bound to one another, so the modulus, and any slope per GPa, is rough."], "caution": "Some of these results are doubtful; see the notes after them.", "structure": {"cell": {"a": 4.62, "b": 8.541, "c": 8.823, "alpha": 107.24, "beta": 96.14, "gamma": 98.44}, "sites": [["C", "2i", 0.0413, 0.2437, 0.0329], ["C", "2i", 0.0421, 0.5187, 0.6997], ["C", "2i", 0.0647, 0.0906, 0.5148], ["C", "2i", 0.1646, 0.7889, 0.8719], ["C", "2i", 0.1721, 0.5254, 0.2147], ["C", "2i", 0.2147, 0.4029, 0.0782], ["C", "2i", 0.2881, 0.1155, 0.4079], ["H", "2i", 0.0632, 0.1496, 0.9236], ["H", "2i", 0.1105, 0.8411, 0.5051], ["H", "2i", 0.0917, 0.4288, 0.5948], ["H", "2i", 0.1723, 0.1514, 0.6397], ["H", "2i", 0.3047, 0.9107, 0.8998], ["H", "2i", 0.2972, 0.6515, 0.2501], ["H", "2i", 0.4446, 0.7104, 0.637], ["O", "2i", 0.3551, 0.0027, 0.3035], ["O", "2i", 0.4041, 0.275, 0.4394], ["N", "2i", 0.2047, 0.6725, 0.7407], ["N", "2i", 0.4175, 0.4294, 0.9749]], "relaxed_in": "r²SCAN+rVV10", "starting_structure": "a measured one from the Crystallography Open Database"}, "values": {"gap_slope_with_pressure_meV_per_GPa": -42.5, "gap_slope_with_log_volume_eV": 0.59, "least_direct_gap_slope_with_log_volume_eV": 0.5, "hydrostatic_bulk_modulus_GPa": 13.8}, "ground_state": {"method": "r²SCAN+rVV10", "program": "dft", "energy_above_hull_meV_per_atom": 243, "band_gap_eV": 1.91, "magnetic_order": "none"}, "notes_on_the_results": {"notes": ["With 2% less and more volume (steps of 0.02 in ln V), and the shape and atoms relaxed, the pressure changes by +0.30 and −0.25 GPa, which is a bulk modulus of 13.8 GPa. Each 1% of volume changes a by 0.20%, b by 0.43% and c by 0.35%, and the angles too.", "The r²SCAN+rVV10 gap changes by −12 meV when squeezed and by +12 meV when stretched, so dE/d ln V is 0.59 eV and dE/dP is −42.5 meV per GPa.", "The least direct gap changes by −10 meV when squeezed and by +10 meV when stretched, so its dE/d ln V is 0.50 eV and its dE/dP is −36.3 meV per GPa.", "A slope of under 1 eV in the volume is within the method's error, so even its sign is unsure.", "The remaining notes are on the crystal's structure and ground state.", "Its volume ends 9% smaller than in the measured structure from which it began. The calculation leaves out thermal and zero-point expansion.", "In our tests on crystals of molecules, so narrow a gap in r²SCAN+rVV10 was typically 25 to 40% narrower than HSE06's, which may itself be too narrow."]}, "run_times": {"this_property": ["r²SCAN+rVV10 relaxation in a fixed cell, 11 runs (36 atoms, 128 k-points): from 16 s (1 step) to 64 s (5 steps) on 16 vCPUs, summing to 7.8 min.", "r²SCAN+rVV10 single point with band energies, 3 runs (36 atoms, 36 k-points, bands at 87 k-points): 10 to 21 s each on 16 vCPUs, summing to 52 s.", "Together these used 2.3 vCPU-hours."]}}